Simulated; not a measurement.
{"step": "Si2H6* + Cl* → SiH3SiH2* + HCl*", "face": "hexagonal MoSi₂(10-11)", "about": "Part of a network of reactions for the thermal atomic layer deposition of MoSi2 on itself. The slab was cut from the crystal at rev-vdW-DF2's lattice (a = 4.612, c = 6.600 Å), and is 6.8 Å thick, with its lowest 45% of atoms held and Si outermost. In rev-vdW-DF2 it had the lowest surface energy, by only 0.7%, of 24 endings of 6 low-index faces that aren't polar, each in its smallest cell, at chemical potentials midway between those of the film's equilibria with its two neighbouring solids. In rev-vdW-DF2's tests of this slab with Cl, CO and an adatom, a finer k-mesh than the energies' moved an energy of adsorption by up to 0.02 eV (1.5%), a wider cell (where the site was the same) by 0.02 eV (1.3%), and more held layers by 0.03 eV (2.0%), where the percentages are of those energies' mean size. The solid MoSi2 of a cycle's reactions is the usual form, against which this one's static energy is +0.028 eV an atom in rev-vdW-DF2. The film is taken to be this form of the crystal, though it may grow in another, or be amorphous.", "method": "Plane-wave PAW DFT in our DFT code. rev-vdW-DF2 made the structures and vibrations, from starts that learned potentials proposed, and r²SCAN+rVV10, optB88-vdW and RPBE are single points on those structures. optB88-vdW is close kin to rev-vdW-DF2, so their agreement shows little, and RPBE has no dispersion, so it binds large fragments too weakly. A star marks what is adsorbed. Each fragment is alone in its cell on a clean face, where a film that grows is crowded and rough. Energies are electronic, with no zero-point energy unless they say so. The slab is Mo18Si42, with its lowest 27 atoms held, in a cell of 1.07 nm² by 25 Å, with a dipole correction. Its k-mesh is 2×2 shifted for structures and 3×3 for energies, which are extrapolated from a Gaussian smearing of 0.2 eV. Each energy had a search for lower electronic states. rev-vdW-DF2's also tested for a magnet, and the other methods have spin only where it found one. Wavenumbers are with the slab held still, so by the reduced mass the stretch of a bond to one of its atoms is too low, by up to about half where that atom is much the lighter. Reactants and products are each at their lowest found, and apart, from runs that aren't among those timed here. For a metal complex that any cycle doses, a whole silane, H2, O2, O3 and N2O, that is only among the forms in which it lands from the gas. Atoms count as bonded within 1.22 times the sum of their covalent radii plus 0.1 Å, and hollows of different stacking aren't told apart.", "search": "The learned potential PET-MAD began 36 scans and 80 guesses with the bonds half made, and refined the lowest, which it also tried at 24 other places. Another learned potential climbed from 32 copies of the lowest tops. DFT tried 4 of the lowest paths, and a lower one may exist. Moves between sites and conformers are taken to be faster than the step. One calculator jumped between all these structures, which is the likely cause of any warning on its trajectory's energy.", "known_errors": ["Against 15 barriers of small molecules on Ru, Rh, Ir and NiAl, derived from measurements (three are those of functionals that match molecular beams, one of them RPBE), the mean absolute error was 0.41 eV (46% of the mean size) in rev-vdW-DF2, 0.50 (55%) in r²SCAN+rVV10, 0.35 (39%) in optB88-vdW and 0.16 (18%) in RPBE. On average rev-vdW-DF2 put the 7 from the gas 0.56 eV (77%) too low, the 5 splittings on the surface 0.29 eV (31%) too low and the 3 recombinations 0.28 eV (22%) too high. In rev-vdW-DF2, 29 differences between them of over 0.2 eV (0.87 on average) were 58% off, and 86% had the right sign. So rev-vdW-DF2 missed our pass mark (0.2 eV and 25%, with differences under 50% off and 85% right in sign). RPBE met it. Trends between faces are barely tested. No measured case had a halogen, a precursor or a large ligand, or was on Mo or a silicide.", "A random 162 steps were searched again on PET-MAD alone, about three times as hard and from another seed. In rev-vdW-DF2 its top was over 0.1 eV lower (about 14% of a typical barrier) in 24, and that much higher in 11. Only 10 of the lower ones were converged saddles that lead to the products, and those were at most 0.5 eV lower.", "As a test of the program alone, VASP made r²SCAN+rVV10 single points on the same structures for 1099 steps of smaller fragments without spin. Its barriers differed from our DFT code's by a mean 0.004 eV (0.6% of their mean size), and by at most 0.03."], "outcome": "The top is a saddle that was converged on DFT's forces, with a negative curvature along its mode. DFT relaxations from its two sides gave the structures before and after it. Those could stop at 0.05 eV/Å, so either may be a shelf and no true minimum.", "top_above_the_reactants_eV": {"rev-vdW-DF2": 1.72, "r²SCAN+rVV10": 1.81, "optB88-vdW": 1.84, "RPBE": 1.69, "range": "0.15 eV, 8% of their mean size (0.12 eV without RPBE)"}, "reaction_energy_eV": {"rev-vdW-DF2": 0.36, "r²SCAN+rVV10": 0.32, "optB88-vdW": 0.61, "RPBE": 0.52, "range": "0.29 eV, 64% of their mean size (0.29 eV without RPBE)", "signs": "agree"}, "rates": {"about": "By transition-state theory, at kT/h over the highest in free energy of the top and the two sides, with no tunnelling, diffusion or count of equivalent paths. Where two fragments meet, a constant is per site, and is to be multiplied by both coverages. The adsorbate's atoms vibrate harmonically on a rigid slab, with imaginary modes and those under 50 cm⁻¹ raised to that, which understates the entropy of what is loosely bound.", "°C": [200, 300, 400], "forward": {"rev-vdW-DF2_zero_point_change_to_the_top_eV": -0.12, "rev-vdW-DF2_prefactor_over_the_top_at_300_°C_per_s": "1.4e+12", "log10_rate_constant_per_s": {"rev-vdW-DF2": [-5.0, -2.0, 0.2], "r²SCAN+rVV10": [-5.9, -2.7, -0.5], "optB88-vdW": [-6.3, -3.0, -0.7], "RPBE": [-4.6, -1.7, 0.4], "range": [1.7, 1.3, 1.1], "range_without_RPBE": [1.3, 1.0, 0.9]}}, "backward": {"rev-vdW-DF2_zero_point_change_to_the_top_eV": -0.03, "rev-vdW-DF2_prefactor_over_the_top_at_300_°C_per_s": "2.2e+13", "log10_rate_constant_per_s": {"rev-vdW-DF2": [-1.0, 1.6, 3.4], "r²SCAN+rVV10": [-2.3, 0.5, 2.4], "optB88-vdW": [0.5, 2.8, 4.4], "RPBE": [1.1, 3.3, 4.8], "range": [3.4, 2.8, 2.4], "range_without_RPBE": [2.8, 2.3, 2.0]}}}, "in_rev-vdW-DF2": {"apart": {"Si2H6*": "no bond to the slab", "Cl*": "Cl to 1 Mo and 1 Si", "HCl*": "no bond to the slab", "SiH3SiH2*": "Si to 1 Si; Si to 1 Mo and 1 Si; H to 1 Mo and 1 Si; H to 1 Si"}, "along_the_path": {"before": {"eV_against_the_top_on_the_structures_mesh": -1.49, "parting_Si1–H2_Å": 1.5, "forming_H2–Cl9_Å": 3.7, "bonded": "Cl to 1 Si"}, "top": {"eV_against_the_top_on_the_structures_mesh": 0.0, "parting_Si1–H2_Å": 2.06, "forming_H2–Cl9_Å": 1.59, "bonded": "Si to 1 Si; H to 1 Si; Cl to 1 Si"}, "after": {"eV_against_the_top_on_the_structures_mesh": -1.0, "parting_Si1–H2_Å": 4.01, "forming_H2–Cl9_Å": 1.31, "bonded": "Si to 1 Si"}}, "at_the_top": {"bonds_to_the_slab_Å": {"Si1–Si(s)": [2.48], "H2–Si(s)": [1.89], "Cl9–Si(s)": [2.44]}, "own_bonds_Å": {"Si1–H3": 1.5, "Si1–H4": 1.5, "Si1–Si5": 2.36, "Si5–H6": 1.49, "Si5–H7": 1.49, "Si5–H8": 1.5, "H2–Cl9": 1.59}, "bader_charge_e": -0.2, "bader_charges_e": {"Si1": 1.32, "H2": 0.06, "H3": -0.63, "H4": -0.62, "Si5": 2.05, "H6": -0.64, "H7": -0.65, "H8": -0.64, "Cl9": -0.47}, "work_function_eV": {"clean": 5.07, "with_it": 4.74}, "largest_move_of_a_slab_atom_Å": 0.52, "wavenumbers_cm-1": "641i 33 53 61 83 92 142 178 220 250 344 410 436 473 543 600 679 741 831 891 900 909 2103 2129 2136 2152 2186", "structure_Å": "Si1 0.00 0.00 2.24; H2 1.67 -0.95 1.50; H3 1.00 0.62 3.17; H4 -1.06 1.02 1.95; Si5 -0.95 -1.92 3.21; H6 -0.11 -3.13 2.99; H7 -2.33 -2.13 2.68; H8 -1.04 -1.64 4.68; Cl9 2.81 -1.77 2.26; Si(s) 1.01 -0.05 -0.02; Si(s) 3.39 -2.24 -0.07"}}, "notes": ["Si2H6* is taken as it lands from the gas, with no full bond from its Si to the slab. A form with one may be much lower, and may be the one in which it lands on another face."], "run_times": ["a search for a fragment's poses with the learned potential PET-MAD (68 atoms): 454 s on 16 vCPUs (Intel Xeon).", "a search for a step's saddles with the learned potential PET-MAD (69 atoms): 2,520 s on 16 vCPUs (AMD EPYC).", "rev-vdW-DF2 search for a saddle and its ends in our DFT code, with the learned potential PET-MAD choosing the steps, 2 runs (69 atoms): 674 to 1,108 s each on 16 vCPUs (AMD EPYC, Intel Xeon).", "rev-vdW-DF2 relaxation of a slab in our DFT code (60 atoms): 35 s on 16 vCPUs (Intel Xeon).", "rev-vdW-DF2 single point on a slab in our DFT code, with a search for lower electronic states, 3 runs (60 to 69 atoms): 21 to 280 s each on 16 vCPUs (AMD EPYC, Intel Xeon).", "r²SCAN+rVV10 single point on a slab in our DFT code, with a search for lower electronic states, 2 runs (60 to 69 atoms): 94 to 335 s each on 16 vCPUs (Intel Xeon).", "optB88-vdW single point on a slab in our DFT code, with a search for lower electronic states, 2 runs (60 to 69 atoms): 25 to 38 s each on 16 vCPUs (AMD EPYC, Intel Xeon).", "RPBE single point on a slab in our DFT code, with a search for lower electronic states, 2 runs (60 to 69 atoms): 33 to 74 s each on 16 vCPUs (Intel Xeon).", "searches for saddles and their ends with a learned potential, and not DFT (69 atoms): 19 s on one shared H100.", "rev-vdW-DF2 force constants of an adsorbate by finite differences in our DFT code, 2 runs (69 atoms): 233 to 279 s each on 16 vCPUs (AMD EPYC, Intel Xeon)."]}